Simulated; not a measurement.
{"conductor": "NiAl (CsCl type)", "space_group": "Pm-3m (221)", "shape": "a free-standing (100) film with both faces ending in Al", "atoms_in_the_bare_cut's_repeat": "Al3Ni2", "cover_on_the_upper_face": "H", "nominal_thickness_nm_at_r²SCAN's_lattice": 0.72, "series": ["The (100) films of NiAl (CsCl type) with both faces ending in Al, with H on the upper face", "Covers on the 0.72 nm (100) film of NiAl (CsCl type) with both faces ending in Al"], "about": "The ballistic conductance counts the channels that are open along the current, with the atoms at rest. It's the most that this perfect periodic structure could pass, with ideal contacts, and isn't a resistivity: a real line conducts far less once it's longer than a mean free path, and roughness can scatter its surface's states most.", "method": "Plane-wave PAW DFT in VASP, in r²SCAN, PBEsol and RPBE, at 450 eV, with the datasets H, Al and Ni, about 13 Å of vacuum and no dipole correction. The structure is r²SCAN's, and in PBEsol and RPBE it's scaled evenly to that method's own bulk volume, without being relaxed again. The self-consistent run, which gives the work function, has a Gaussian smearing of 0.06 eV, and k-points that span 60 Å or more. In its fixed potential we took the bands and their slopes at 582 k-points in r²SCAN, on a mesh that is 3 times as fine near the Fermi level. Our own script then continued each level linearly across its cell of that mesh, found the chemical potential at 300 K, and averaged the number of open channels over the electrons' energies. The bulk's values are calculated likewise, along the same direction. The nominal thickness is that of a layer that holds the conductor's atoms at the bulk's mean volume for an atom. The adsorption energy is over the bare film and half of a molecule of H2, at 0 K and with no zero-point energy, so a negative one binds. 1 fΩ m² is 10⁻¹⁵ Ω m², and one quantum is 77.5 µS.", "structure_found_by": "It's a flat cut through the crystal. It keeps r²SCAN's bulk lattice along its plane, in the shortest repeat. PBEsol relaxed all its atoms, both as cut and from a shaken start with no symmetry. The shaken one ended no lower, to within 4 meV, so r²SCAN then relaxed the other. Longer repeats and other packings weren't searched, so it needn't be the lowest form, and a real film might reconstruct or break up. One H atom in each 2 of those repeats was then set on the upper face at 6 places in turn, and the whole film was shaken and relaxed in PBEsol. Those ended up to 0.90 eV apart, and r²SCAN relaxed the lowest, in any symmetry that it nearly had and that cost it no energy. It did the same for the next that was over 0.02 eV higher, and this is the lower of the two. Other coverages, other orders and starts beneath the face weren't tried. The cover has one atom in every 2 repeats of the bare film, or 6.1 per nm². It's perfectly ordered, so it changes the bands but scatters nothing. Its atoms lie 4.0 Å apart, in rows that are 4.0 Å apart and run at 45° to [010] and 0° to [011]. r²SCAN's relaxation has 0.1 eV of smearing, and k-points that span 40 Å or more. With those it also tried a start with parallel moments and one with mixed signs. No moment of 0.1 μB stayed that lowers the cell by 3 meV, so the final runs start with no spin. r²SCAN was also searched again with its final run's settings, from parallel and mixed moments, and the lowest settled state is taken if it's over 3 meV lower, in that method alone and with no further relaxation. The bare film, with which it's compared, is magnetic in r²SCAN.", "tests": "Our sums gave free electrons' exact conductance within 1% in one, two and three dimensions, but they can miscount at a node or a small gap, usually upwards, unless the mesh there is very fine. Several metals' bulk conductances are within about 1% of those that a second code, our DFT code, gave by another method, and CoSi's and CuAl2's within 3%. A finer mesh moved most tested bulks' by at most about 1%. In seven films, of Cu, Ru, Mo, NiAl, MoP, CoSi and NbAs, a cutoff of 600 eV, 5 Å more vacuum, denser k-points or a finer mesh for the bands moved r²SCAN's conductance by at most 1.1%, its excess energy by 0.4% and its work function by 0.03 eV (0.7%). ", "lab_check": "The conductance hasn't been checked against measurements. The work functions missed our check, on 24 clean faces of ten elements, in films of 1.5 nm or more, against Derry, Kern and Worth's recommended values (as arXiv:1902.07811 quotes them). On average r²SCAN's were 0.28 eV (5.9%) off, PBEsol's 0.20 eV (4.2%) and RPBE's 0.41 eV (8.7%), mostly too low, where our mark was 5%. Their changes between faces were 38 to 43% off, against a mark of 35%, though about 89% had the right sign.", "doubts": ["Some of these results are doubtful; see the notes after them."], "results": {"r²SCAN": {"ballistic_conductance_along": {"[010]": {"in_quanta_of_2e2_over_h_per_nm_of_width": 7.01, "per_area_of_the_cross_section_per_fOhm_m2": 0.76, "the_bulk's_per_fOhm_m2": 0.988, "over_the_bulk's": 0.769, "over_the_bare_film's": 0.676, "quanta_with_the_chemical_potential_shifted_by_eV": {"-0.2": 7.35, "-0.1": 7.03, "+0.1": 7.81, "+0.2": 7.96}, "conductivity_over_the_bulk's_if_all_states_had_one_lifetime": 0.857}, "[011]": {"in_quanta_of_2e2_over_h_per_nm_of_width": 7.45, "per_area_of_the_cross_section_per_fOhm_m2": 0.807, "the_bulk's_per_fOhm_m2": 1.03, "over_the_bulk's": 0.785, "over_the_bare_film's": 0.707, "quanta_with_the_chemical_potential_shifted_by_eV": {"-0.2": 7.93, "-0.1": 7.53, "+0.1": 8.29, "+0.2": 8.57}, "conductivity_over_the_bulk's_if_all_states_had_one_lifetime": 0.857}}, "the_bulk's_density_of_states": 0.391, "mean_of_the_two_faces'_work_functions_eV": 4.4, "adsorption_energy_eV_per_atom": -0.51}, "PBEsol": {"lengths_scaled_by": 1.0003, "ballistic_conductance_along": {"[010]": {"in_quanta_of_2e2_over_h_per_nm_of_width": 7.39, "per_area_of_the_cross_section_per_fOhm_m2": 0.8, "the_bulk's_per_fOhm_m2": 0.995, "over_the_bulk's": 0.804, "over_the_bare_film's": 0.637, "quanta_with_the_chemical_potential_shifted_by_eV": {"-0.2": 7.57, "-0.1": 7.2, "+0.1": 8.12, "+0.2": 8.15}, "conductivity_over_the_bulk's_if_all_states_had_one_lifetime": 0.871}, "[011]": {"in_quanta_of_2e2_over_h_per_nm_of_width": 7.88, "per_area_of_the_cross_section_per_fOhm_m2": 0.853, "the_bulk's_per_fOhm_m2": 1.03, "over_the_bulk's": 0.827, "over_the_bare_film's": 0.661, "quanta_with_the_chemical_potential_shifted_by_eV": {"-0.2": 8.17, "-0.1": 7.75, "+0.1": 8.73, "+0.2": 8.8}, "conductivity_over_the_bulk's_if_all_states_had_one_lifetime": 0.871}}, "density_of_states_at_the_chemical_potential_per_eV_and_atom_of_the_conductor": 0.39, "the_bulk's_density_of_states": 0.401, "mean_of_the_two_faces'_work_functions_eV": 4.43, "adsorption_energy_eV_per_atom": -0.47}, "RPBE": {"lengths_scaled_by": 1.0186, "ballistic_conductance_along": {"[010]": {"in_quanta_of_2e2_over_h_per_nm_of_width": 7.55, "per_area_of_the_cross_section_per_fOhm_m2": 0.803, "the_bulk's_per_fOhm_m2": 0.966, "over_the_bulk's": 0.831, "over_the_bare_film's": 0.642, "quanta_with_the_chemical_potential_shifted_by_eV": {"-0.2": 7.89, "-0.1": 7.21, "+0.1": 8.14, "+0.2": 8.19}, "conductivity_over_the_bulk's_if_all_states_had_one_lifetime": 0.882}, "[011]": {"in_quanta_of_2e2_over_h_per_nm_of_width": 8.02, "per_area_of_the_cross_section_per_fOhm_m2": 0.852, "the_bulk's_per_fOhm_m2": 0.997, "over_the_bulk's": 0.855, "over_the_bare_film's": 0.666, "quanta_with_the_chemical_potential_shifted_by_eV": {"-0.2": 8.42, "-0.1": 7.73, "+0.1": 8.71, "+0.2": 8.78}, "conductivity_over_the_bulk's_if_all_states_had_one_lifetime": 0.882}}, "density_of_states_at_the_chemical_potential_per_eV_and_atom_of_the_conductor": 0.455, "the_bulk's_density_of_states": 0.425, "mean_of_the_two_faces'_work_functions_eV": 4.36, "adsorption_energy_eV_per_atom": -0.4}}, "agreement_on_the_conductance_per_area": {"[010]": {"range_across_methods_as_percent_of_their_mean": 5, "it_is": "below the bulk's in every method"}, "[011]": {"range_across_methods_as_percent_of_their_mean": 5, "it_is": "below the bulk's in every method"}}, "inside_the_film": {"about": "In r²SCAN. The shares of the conductance along [010] weigh each state by its projections on the atoms' spheres, which favour d orbitals.", "layers": 5, "spacings_of_the_top_layers_in_the_bulk_and_here_A": [[1.431, 1.348], [1.431, 1.494], [1.431, 1.492]], "the_cover": {"atoms_per_nm2": 6.1, "height_over_the_conductor's_highest_atom_A": 1.6, "bonds_within_1.25_times_its_shortest_A": {"Al": [1.6]}, "percent_of_the_conductance": 0.1}, "percent_of_the_conductance_by_layer_from_the_top": [["Al2", 4.7], ["Ni2", 41.5], ["Al2", 3.7], ["Ni2", 43.6], ["Al2", 6.3]]}, "structure_in_r²SCAN": {"repeat_A": [[2.8616, 2.8616, 0.0], [-2.8616, 2.8616, 0.0]], "currents'_directions": {"[010]": [1.0, 0.0, 0.0], "[011]": [0.707, 0.707, 0.0]}, "atoms_A": [["Al", 1.394, 1.391, 7.488], ["Ni", 2.825, 2.821, 8.794], ["Al", 1.394, 1.391, 10.316], ["Ni", 2.825, 2.821, 11.781], ["Al", 1.394, 1.391, 13.257], ["Al", 1.394, 4.252, 7.449], ["Ni", 2.825, 5.683, 8.794], ["Al", 1.394, 4.252, 10.257], ["Ni", 2.825, 5.683, 11.781], ["Al", 1.394, 4.252, 13.001], ["H", 1.394, 1.391, 14.857]]}, "notes_on_the_results": {"doubts": ["Of the bare film. It has moments in r²SCAN, unlike the bulk in these runs. r²SCAN tends to overestimate a metal's moments, so they may be too large or spurious.", "Of the bare film. Only r²SCAN's values are of a state with spin, as the other methods' final runs have none, which is part of their spread.", "Of the bare film. ", "Of the bare film. In r²SCAN its moments gain under 5 meV, and weren't checked on denser k-points, so the state with no spin may be as low.", "Of the bare film. In r²SCAN two starts ended in different states of the spins. "]}, "run_times": ["r²SCAN relaxation of a bulk crystal, in VASP, 4 runs (1 to 2 atoms): 11 to 28 s each on 16 vCPUs (AMD EPYC).", "r²SCAN bands of a bulk crystal, in VASP (2 atoms): 209 s on 16 vCPUs (AMD EPYC).", "PBEsol relaxation of a bulk crystal, in VASP, 4 runs (1 to 2 atoms): 6 to 8 s each on 16 vCPUs (AMD EPYC).", "PBEsol bands of a bulk crystal, in VASP (2 atoms): 84 s on 16 vCPUs (AMD EPYC).", "RPBE relaxation of a bulk crystal, in VASP, 4 runs (1 to 2 atoms): 6 to 10 s each on 16 vCPUs (AMD EPYC).", "RPBE bands of a bulk crystal, in VASP (2 atoms): 85 s on 16 vCPUs (AMD EPYC).", "PBEsol relaxation of a film, in VASP, 10 runs (5 to 11 atoms): 28 to 700 s each on 16 vCPUs (AMD EPYC, Intel Xeon).", "r²SCAN relaxation of a film, in VASP, 3 runs (5 to 11 atoms): 66 to 249 s each on 16 vCPUs (AMD EPYC, Intel Xeon).", "r²SCAN single point of a film, in VASP, 13 runs (5 to 11 atoms): 75 to 1,029 s each on 16 vCPUs (AMD EPYC, Intel Xeon).", "r²SCAN bands of a film, in VASP, 3 runs (5 to 11 atoms): 897 to 1,816 s each on 16 vCPUs (AMD EPYC, Intel Xeon).", "r²SCAN single point of a bulk crystal, in VASP, 2 runs (1 to 2 atoms): 20 to 59 s each on 16 vCPUs (AMD EPYC).", "PBEsol bands of a film, in VASP, 2 runs (5 to 11 atoms): 437 to 893 s each on 16 vCPUs (AMD EPYC).", "PBEsol single point of a bulk crystal, in VASP, 2 runs (1 to 2 atoms): 5 to 14 s each on 16 vCPUs (AMD EPYC).", "RPBE bands of a film, in VASP, 2 runs (5 to 11 atoms): 457 to 1,041 s each on 16 vCPUs (AMD EPYC, Intel Xeon).", "RPBE single point of a bulk crystal, in VASP, 2 runs (1 to 2 atoms): 26 to 37 s each on 16 vCPUs (AMD EPYC).", "r²SCAN relaxation of a molecule, in VASP, 2 runs (2 atoms): 26 to 31 s each on 16 vCPUs (AMD EPYC).", "r²SCAN single point of a molecule, in VASP (2 atoms): 12 s on 16 vCPUs (AMD EPYC).", "PBEsol single point of a film, in VASP (5 atoms): 43 s on 16 vCPUs (Intel Xeon).", "PBEsol relaxation of a molecule, in VASP, 2 runs (2 atoms): 6 to 11 s each on 16 vCPUs (AMD EPYC, Intel Xeon).", "PBEsol single point of a molecule, in VASP (2 atoms): 7 s on 16 vCPUs (AMD EPYC).", "RPBE single point of a film, in VASP (5 atoms): 50 s on 16 vCPUs (AMD EPYC).", "RPBE relaxation of a molecule, in VASP, 2 runs (2 atoms): 6 to 25 s each on 16 vCPUs (AMD EPYC).", "RPBE single point of a molecule, in VASP (2 atoms): 8 s on 16 vCPUs (AMD EPYC)."]}